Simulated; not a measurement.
{"formula": "K2TlLaO4", "space_group": "P2/m", "property": "spin–orbit splittings at the band edges", "method": {"name": "r²SCAN with spin–orbit coupling", "program": "dft", "known_error": "In our tests on 11 semiconductors with no atom heavier than tellurium, r²SCAN's split-off energies were typically 5% under the measured ones (in Carrier and Wei, arXiv:cond-mat/0403409), while its gaps are usually too narrow, and its spin splittings have had only one test against measurement (Sakano et al., arXiv:1205.3005)."}, "notes": ["The bands, and so the gap, were made self-consistent with spin–orbit coupling, with no atom moved.", "The crystal has an inversion, which with time reversal keeps every level twofold, so no band's spins are split.", "Coordinates of k are in the reciprocal axes of the conventional cell.", "The remaining notes are on the crystal's structure and ground state.", "The gap in r²SCAN is typically 20 to 30% too narrow, by our tests."], "structure": {"cell": {"a": 6.095, "b": 3.605, "c": 6.597, "beta": 108.87}, "sites": [["K", "1a", 0, 0, 0], ["K", "1e", 0.5, 0.5, 0], ["Tl", "1f", 0, 0.5, 0.5], ["La", "1g", 0.5, 0, 0.5], ["O", "2m", 0.2206, 0, 0.6989], ["O", "2n", 0.2634, 0.5, 0.2999]], "relaxed_in": "r²SCAN", "starting_structure": "a calculated one from the Alexandria database"}, "values": {"r²SCAN_gap_without_the_coupling_eV": 1.46, "r²SCAN_gap_with_the_coupling_eV": 1.42, "valence_top_at": "zone-boundary point k = (0, 0.5, 0)", "conduction_bottom_at": "Γ", "valence_spin_splitting_meV": 0, "valence_spin_splitting_coefficient_α_eV_Å": 0, "conduction_spin_splitting_meV": 0, "conduction_spin_splitting_coefficient_α_eV_Å": 0}, "ground_state": {"method": "r²SCAN", "program": "dft", "energy_above_hull_meV_per_atom": 45, "magnetic_order": "none"}, "notes_on_the_results": {"notes": ["Without the coupling, neither edge is a threefold level that lies clear of the other bands, so no split-off energy is given."]}, "run_times": {"this_property": ["r²SCAN+SOC single point with band energies (8 atoms, 72 k-points, with a search for the band edges over many further k-points): 10 s on 16 vCPUs (Intel Xeon)."]}}